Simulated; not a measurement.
{"material": "amorphous Zr₀.₉La₀.₁O₁.₄₂N₀.₃₅ on monolayer WS₂", "family": "amorphous insulators on monolayer channels", "design": {"channel": "WS2", "host": "Zr", "guest": "La", "share": 0.1, "nitrogen": 0.2}, "what": "band alignment of amorphous Zr₀.₉La₀.₁O₁.₄₂N₀.₃₅ and monolayer WS₂, as the mean of 16 stacks", "method": "A stack is periodic, with one perfect trigonal prismatic sheet of 12 formula units between the two faces of a film of the insulator. The film was melted and quenched alone by the learned potential PET-MAD, with every mass set to 25 u, and four hydrogens on each face, which extra anions balance (two H₂O in an oxide). Restraints kept it within 21 Å, the anions apart, and each hydrogen on an anion near its face. That potential, with D3's dispersion, laid the sheet on the film and set the stack's height. Then r²SCAN+rVV10 relaxed its atoms for up to about eight steps at Γ, and r²SCAN at one other k-point lined up the sheet and the film's middle by the potentials at their atoms. The insulator's edges are medians over 6 cells of the glass alone, which PET-MAD quenched and r²SCAN relaxed. They are from PBE0 with 1/ε∞ of exact exchange, in one snapshot of PET-MAD's zero-point and 300 K vibrations. The sheet is cut from the 2H crystal, as r²SCAN+rVV10 relaxes that. Its edges are the free sheet's in HSE06, each moved as spin–orbit coupling moves r²SCAN's. The code is our DFT code, but for the crystal, the spin–orbit shifts and the glass's ε∞, which are VASP's. The optical permittivity is from r²SCAN in VASP.", "check_against_measurements": {"summary": "This method failed its check, against 20 barriers for holes by photoemission on MoS₂ and WS₂ of one or more layers. A change of insulator was 1.31 eV off (root mean square), where 0.5 was allowed and predicting no change gives 1.28. The values were 1.0 eV off, and the worst, one each of TiO₂ and ZnO, 2.5 eV. Three changes of channel on silica were 0.95 eV off, against 0.57. Six conduction edges by internal photoemission were from 0.4 eV too low to 1.4 eV too high. These figures are from before hydrogen was tethered to the anions in the melt. The channel's gap, which the barrier for electrons subtracts, is unchecked, as are the density, the permittivity and the bonds.", "properties": {}}, "caveats": ["The barriers rest on the dipoles of the film's faces, which the potential and the assumed amount of hydrogen set, and the standard errors leave that out. The potential feels no long-range field, and nothing keeps a film unpolarised. So a stack's barriers are for the film's middle, between faces whose own can differ by 2 eV. An insulator that is grown on a sheet may meet it quite differently, and its screening of the sheet's gap isn't included.", "A stack has a gap if r²SCAN gives it over 0.3 eV at its one k-point. The others are averaged in, and the mean is unsound if they are the majority.", "By our own rule, a cell is partly crystallised if its cations' strongest Bragg peak is over half a perfect crystal's. Glassy ones have 0.15 to 0.4 of it, and some lie between.", "The hybrid's gaps of these glasses can miss those of real films by about 2 eV either way. Silica's is 9.9 eV against a measured 8.9 (Afanas'ev and Stesmans, 2000).", "The quick quench leaves defects in some films, such as molecules of water, or silicon with under four anions."], "against_photoemission": "This very pair wasn't compared. In the check's ZrO₂ on monolayer WS₂, the barrier for holes is 0.57 eV below one group's measured value. Nitrogen moves the valence edge, and this design may miss by another amount.", "percent_of_stacks_with_a_gap": 100.0, "channel_gap_ev": 2.09, "values": {"electron_barrier_ev": 1.649, "hole_barrier_ev": 0.398, "insulator_gap_ev": 4.137, "density_g_cm3": 5.459, "optical_permittivity": 5.147}, "standard_errors_of_sampling": {"electron_barrier_ev": 0.063, "hole_barrier_ev": 0.079, "insulator_gap_ev": 0.063, "density_g_cm3": 0.027, "optical_permittivity": 0.045}, "standard_deviation_between_stacks_ev": 0.207, "with_the_glass_edges_from": {"r2scan": {"electron_barrier_ev": 1.218, "hole_barrier_ev": -0.165}, "hse06": {"electron_barrier_ev": 1.532, "hole_barrier_ev": 0.363}, "dielectric_dependent_pbe0_at_rest": {"electron_barrier_ev": 1.709, "hole_barrier_ev": 0.473}}, "partly_crystallised_but_counted_with_the_rest": {"stacks": "2 of 16", "cells_of_the_glass": "0 of 6"}, "estimate_for_four_sheets": {"how": "No such stack was calculated. Four free sheets' edges are placed by the potentials at their outermost sheet's atoms, in the monolayer's line-up. They are from a 6×6 k-mesh, which can widen the gap by about 0.1 eV.", "electron_barrier_ev": 1.684, "hole_barrier_ev": 0.779, "channel_gap_ev": 1.674}, "definitions": "The barrier for holes is the channel's valence edge less the insulator's, and that for electrons is the insulator's conduction edge less the channel's. By our own rule, the glass's valence edge passes over one filled level for every 20 anions, which in oxides usually puts it 0.2 to 0.7 eV under the highest, and with nitrogen can put it further. Its conduction edge passes over up to as many empty levels that are spread over fewer than ten atoms.", "run_times": ["r²SCAN and HSE06 on the channel in our DFT code, 2 runs (3 to 12 atoms): 22 to 28 s each on 16 vCPUs (AMD EPYC, Intel Xeon).", "melt, quench and vibrations of the glass with PET-MAD, 6 runs (108 atoms): 1,938 to 2,370 s each on 4 vCPUs (AMD EPYC).", "r²SCAN relaxation of the glass in our DFT code, 6 runs (108 atoms): 148 to 864 s each on 16 vCPUs (AMD EPYC, Intel Xeon).", "levels of the glass in our DFT code, once with HSE06 and twice with dielectric-dependent PBE0, 6 runs (108 atoms): 274 to 532 s each on 16 vCPUs (AMD EPYC, Intel Xeon).", "melt and quench of the film with PET-MAD, 16 runs (123 atoms): 1,666 to 1,966 s each on 4 vCPUs (AMD EPYC).", "relaxation of the sheet on the film with PET-MAD and D3, 16 runs (159 atoms): 408 to 501 s each on 4 vCPUs (AMD EPYC).", "r²SCAN+rVV10 relaxation of the stack in our DFT code, 16 runs (159 atoms): 70 to 209 s each on 16 vCPUs (AMD EPYC, Intel Xeon)."]}